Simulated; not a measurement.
{"property": "capture of carriers at a defect's level", "host": "β-Ga₂O₃", "formula": "Ga2O3", "space_group": "C2/m", "defect": "Ti on a site of Ga next to a vacancy of Ga", "symbol": "Ti_Ga–v_Ga", "level": "(-1/-2)", "lies_on": "site 1 of Ga's 2 kinds (4 O at a mean 1.84 Å in the crystal) and site 1 of Ga's 2 kinds (4 O at a mean 1.84 Å in the crystal)", "series": ["Capture at the levels of Ti_Ga–v_Ga in β-Ga₂O₃", "Capture at the (-1/-2) level of Ti_Ga in β-Ga₂O₃, alone and with a neighbouring defect", "Capture at the (-1/-2) level of v_Ga in β-Ga₂O₃, alone and with a neighbouring defect"], "method": "Every value is calculated by DFT, and not measured, in our plane-wave PAW DFT code. Each is under its method's name: the screened hybrid HSE06; DD-r²SCAN, which is r²SCAN with a share of 1/ε∞ = 0.265 of unscreened exact exchange; the middle-range hybrid HISS; or plain r²SCAN, whose gap is too narrow. The cell has 170 sites, on r²SCAN's lattice, with one mean-value k-point and smooth cutoffs centred on 510 eV (HSE06 and HISS) and 540 eV (DD-r²SCAN and r²SCAN). Each charge's start came from a search of many sites, shapes and spins in r²SCAN and HSE06, on an earlier build. HSE06 relaxed those starts. To find two states that a downhill path joins, one charge's structure is then given the other charge and relaxed. Each method relaxed both states at those spins, and followed each along the line through the minima, with closed shells kept unpolarised. Lower electronic states were searched for at both minima's structures, and not at the other points. The points take a looser SCF tolerance than the default, which moved a test's energy by under 0.2 meV. Where the carrier leaves its orbital on the defect, the difference of the two curves is extended as a straight line. Levels have Kumagai and Oba's correction (Phys. Rev. B 89, 195205), and count from that method's own band edges. The ions beyond the cell are added, as a second vibration that a point charge displaces, to the relaxation energies, Huang–Rhys factors, light, barriers and cross-sections. Cross-sections follow Alkauskas, Yan and Van de Walle (Phys. Rev. B 90, 075202), on each method's anharmonic curves. All take HSE06's electron–phonon coupling with the bands within 26 meV of the edge, uncorrected for the cell's charge, and a point charge's Sommerfeld factor at HSE06's harmonic mean mass. That analysis is by our own code. There is no spin–orbit coupling, dispersion term, vibrational entropy or narrowing of the gap by vibrations.", "lab_check": {"result": "This kind missed most of the marks that were set before it was compared with measurements. Only its levels passed. The figures are HSE06's, mostly for Si, Ge and GaN, and no gate oxide or silicon nitride was checked.", "levels": "Passed in HSE06 and DD-r²SCAN, and missed in the other two. 55 of 57 were found, and missed by 0.13 eV on average (10% of the gap), and by up to 0.67. DD-r²SCAN's missed by 0.13, HISS's by 0.18 and r²SCAN's by 0.28. Differences within a host missed by 0.14 eV, which is 90% of their mean size, though those over 0.2 eV had the right sign in 93% of pairs. The only three in oxides (Ga₂O₃ and ZnO) were all about 0.4 eV too shallow (34 to 71% of their depth). HSE06's gaps of GaN and AlN are 8% too narrow, and the other hybrids' 5 to 16% too wide. Oxides' gaps may be further off.", "relaxation_energies": "Missed. 20 were too large by 0.17 eV on average (53% of the measured mean), as an offset and not a factor, and the other hybrids' were larger still. In GaN about 0.07 eV of that comes from how the measured ones are defined. Changes within a host were good to 28%, and those over 0.1 eV had the right sign in 96% of pairs. Ten phonon energies were 37% too low, largely as they leave out the ions beyond the cell.", "light": "Missed. All 16 energies were too low, by 0.45 eV on average (17%; DD-r²SCAN's missed by 12% and HISS's by 11%) and by up to 1.3 in ZnO, though changes over 0.2 eV within a host all had the right sign. Ten widths in GaN were within 11% on average, but their order was unreliable.", "cross_sections": "Missed badly. 30 of 44 got a value. The 16 that release under three times their relaxation energy were off by a median factor of 10, and by up to 10⁵. The other 14 were off by a median factor of about 6,000, and by up to 10¹⁰ or more, nearly all too low, as were all 7 at attractive centres.", "barriers": "Missed. The cross-sections' own had a value for only 11, which missed by 0.02 eV on average, or as much as their size. Of the 16 classical barriers on the curves, 8 were under 0.1 eV, and the rest were 0.12 to 2.3 eV. So a high barrier or a small cross-section here doesn't show that the real capture is slow."}, "known_error": "A random sample, of 69 levels of 25 defects, was repeated in HSE06 in a cell about twice as large, at one k-point. In gaps over 2 eV the levels moved by 0.3% of the gap on average, the relaxation energies by 1.5% of their mean and the barriers by 5% of theirs. In narrower gaps those were 1.3%, 7% and 27%, the last mostly in a few cases. Cross-sections typically moved under twofold, but at worst by over 10⁵ (in Ge). By the later, fuller set of those repeats, about one in nine distances between the minima, and one in seven Huang–Rhys factors, moved by 10% or more. Searching 26 crossings in all coordinates changed their barriers by about 20% of their mean, and lowered 5 by over 0.1 eV. In a small cell, VASP's HSE06 repeated 172 sums of the two relaxation energies to 0.3% of their mean in the wider gaps, and to 0.5% in the narrower. In one more it ended in another electronic state, and was 55% higher. A barrier that rests on an extended curve is rough. Searching 61 defects again, with three times the random moves, found a lower state at 7 of their 183 stable charges (4%).", "definitions": "Q is the mass-weighted distance along the straight line from the higher charge's minimum (x = 0) to the lower's (x = 1). A charge's relaxation energy is its energy at the other's structure above its own minimum. Its phonon energy is from the cell's curvature along Q about that minimum, and its Huang–Rhys factor counts the phonons in its relaxation. A barrier on the curves is the least classical energy at which the two states meet, with the carrier at its band's edge. Tunnelling or a crossing off the line can make a real activation energy far lower, and a repulsive centre's field adds to it. Marcus's is (released − λ)²/4λ, for the mean relaxation energy λ, where the two are within twofold. A capture is inverted if it releases more than the final charge's relaxation energy. Light's energies are vertical ones, between the level and that band's edge. They're given where they lie in the gap and both charges keep the carrier on the defect, and don't show that it glows. A width is at half height, for a Gaussian. It takes one vibration along the line for all those in the cell, and so is narrower than they would give wherever soft and stiff ones both take part. A cross-section is for direct capture by many phonons alone, into one final structure, and is the coefficient over √(3kT/m), with the density-of-states mass. It leaves out capture through excited or hydrogen-like states, other vibrations, Auger capture and light, so a real one can be far larger. The carrier is taken to be in its band, though many oxides trap holes by themselves. A host's atom between the sites, with an empty site beside it, has sometimes just swung aside by about 1 Å, with its bonds whole. A small v is a vacancy.", "notes_with_values_in_HSE06_unless_they_name_another_method": ["In this host HSE06 traps a hole with no defect, about 0.24 eV from its band's edge. So a defect binds one only by as much as its level is deeper than that.", "Some of these results are doubtful; see the notes after them."], "band_gap_eV": {"HSE06": 4.21, "DD-r²SCAN": 5.54, "HISS": 5.39, "r²SCAN": 3.02}, "level_above_valence_band_eV": {"HSE06": 1.53, "DD-r²SCAN": 2.34, "HISS": 2.17, "r²SCAN": 0.75}, "distance_between_the_minima_u½Å": {"HSE06": 2.44, "DD-r²SCAN": 2.51, "HISS": 2.58, "r²SCAN": 2.13}, "longest_move_of_an_atom_Å": {"HSE06": 0.14, "DD-r²SCAN": 0.15, "HISS": 0.15, "r²SCAN": 0.12}, "part_of_each_relaxation_energy_from_ions_beyond_the_cell_eV": 0.3, "states": [{"charge": -1, "net_spin_μB": 1, "structure_in_HSE06": "One Ti lies between the sites, with 6 O at 1.89 to 2.01 Å. A 4-fold site of Ga is empty, 1.85 Å from the Ti. A 4-fold site of Ga is empty, 1.77 Å from the Ti. The two empty sites are 3.62 Å apart.", "relaxation_is_a_rough_one_from_an_extended_curve_in": "r²SCAN", "relaxation_energy_eV": {"HSE06": 1.07, "DD-r²SCAN": 1.35, "HISS": 1.43, "r²SCAN": 0.57}, "phonon_energy_meV": {"HSE06": 36, "DD-r²SCAN": 37, "HISS": 37, "r²SCAN": 31}, "Huang_Rhys_factor": {"HSE06": 25.0, "DD-r²SCAN": 32.0, "HISS": 34.0, "r²SCAN": 13.0}}, {"charge": -2, "net_spin_μB": 0, "structure_in_HSE06": "One Ti lies between the sites, with 6 O at 1.90 to 1.98 Å. A 4-fold site of Ga is empty, 1.81 Å from the Ti. A 4-fold site of Ga is empty, 1.81 Å from the Ti. The two empty sites are 3.62 Å apart.", "relaxation_energy_eV": {"HSE06": 1.35, "DD-r²SCAN": 1.46, "HISS": 1.52, "r²SCAN": 1.1}, "phonon_energy_meV": {"HSE06": 40, "DD-r²SCAN": 41, "HISS": 41, "r²SCAN": 40}, "Huang_Rhys_factor": {"HSE06": 30.0, "DD-r²SCAN": 32.0, "HISS": 33.0, "r²SCAN": 24.0}}], "electron_capture": {"reaction": "Ti_Ga–v_Ga(-1) + e⁻ → Ti_Ga–v_Ga(-2)", "centre": "repulsive", "energy_released_eV": {"HSE06": 2.67, "DD-r²SCAN": 3.2, "HISS": 3.22, "r²SCAN": 2.27}, "Marcus's_barrier_eV": {"HSE06": 0.44, "DD-r²SCAN": 0.57, "HISS": 0.51, "r²SCAN": 0.61}, "emitted_light_eV": {"HSE06": 1.32, "DD-r²SCAN": 1.74, "HISS": 1.69, "r²SCAN": 1.17}, "its_width_at_0_K_eV": {"HSE06": 0.59, "DD-r²SCAN": 0.61, "HISS": 0.62, "r²SCAN": 0.57}, "absorbed_light_that_frees_the_carrier_eV": {"HSE06": 3.74, "DD-r²SCAN": 4.55, "HISS": 4.65}, "direct_multiphonon_cross_section_at_300_K_cm²": {"HSE06": 1.6e-20, "DD-r²SCAN": 1.8e-22, "HISS": 4.4e-22, "r²SCAN": 5.2e-20}, "its_range_among_the_hybrids_in_decades": 1.9, "in_HSE06": {"coupling_eV_per_u½Å": 0.044, "coupling_taken_at": "Ti_Ga–v_Ga(-1)", "Sommerfeld_factor_at_300_K": 0.029, "coefficient_at_300_K_cm³_per_s": 3.5e-13, "cross_section_cm²": {"150 K": 7.8e-22, "450 K": 1.3e-19}}}, "hole_capture": {"reaction": "Ti_Ga–v_Ga(-2) + h⁺ → Ti_Ga–v_Ga(-1)", "centre": "attractive", "energy_released_eV": {"HSE06": 1.53, "DD-r²SCAN": 2.34, "HISS": 2.17, "r²SCAN": 0.75}, "barrier_rests_on_an_extended_curve_in": "HSE06, DD-r²SCAN, HISS and r²SCAN", "barrier_on_the_curves_eV": {"HSE06": 0.03, "r²SCAN": 0.02}, "Marcus's_barrier_eV": {"HSE06": 0.02, "DD-r²SCAN": 0.15, "HISS": 0.08, "r²SCAN": 0.0}, "emitted_light_eV": {"HSE06": 0.46, "DD-r²SCAN": 0.99, "HISS": 0.75}, "its_width_at_0_K_eV": {"DD-r²SCAN": 0.57, "HISS": 0.59}, "absorbed_light_that_frees_the_carrier_eV": {"HSE06": 2.89, "DD-r²SCAN": 3.8, "HISS": 3.7, "r²SCAN": 1.86}, "doubts_on_the_cross_section": "A value over 1.1e-14 cm² passes what s-wave scattering allows at 300 K, so it only shows that the capture is very fast.", "direct_multiphonon_cross_section_at_300_K_cm²": {"HSE06": 1.5e-13, "DD-r²SCAN": 2e-15, "HISS": 2.1e-14, "r²SCAN": 2.2e-13}, "its_range_among_the_hybrids_in_decades": 1.9, "in_HSE06": {"coupling_eV_per_u½Å": 0.015, "coupling_taken_at": "Ti_Ga–v_Ga(-1)", "Sommerfeld_factor_at_300_K": 56.0, "coefficient_at_300_K_cm³_per_s": 9.2e-07, "cross_section_cm²": {"150 K": 2.7e-13, "450 K": 1.1e-13}, "its_activation_energy_near_300_K_eV": -0.02}}, "agreement_between_methods": {"the_level_lies": {"in the gap's lower half": "HSE06, DD-r²SCAN, HISS and r²SCAN"}, "the_lower_barrier_on_the_curves_is": {"the hole's": "HSE06, DD-r²SCAN, HISS and r²SCAN"}, "the_electron's_capture_is": {"inverted": "HSE06, DD-r²SCAN, HISS and r²SCAN"}, "the_hole's_capture_is": {"inverted": "HSE06, DD-r²SCAN, HISS and r²SCAN"}, "range_of_λ_among_the_hybrids_as_percent_of_its_mean": 19}, "atoms_in_HSE06": {"orbital_that_takes_the_carrier": "By Löwdin's projections at x = 0.5 and one k-point, which can make like atoms differ, it has 73% on O7 (mostly p), 5% on O11 (mostly p) and 5% on O9 (mostly p), and 4% on the half of the atoms that is furthest from the defect.", "bonds_and_near_distances_that_change_most_Å_from_-1_to_-2": ["O7–Ga3 2.071 → 1.930", "O7–Ga2 2.053 → 1.920", "Ga1–O7 2.011 → 1.881", "Ga1–O12 1.919 → 1.998", "O14–Ga3 1.910 → 1.984", "Ga2–O13 1.911 → 1.980", "O2–O1 2.851 → 2.886", "O7–O1 3.142 → 3.175", "O7–O2 3.135 → 3.165"], "shortest_distances_between_a_vacancy's_neighbours_Å": ["O–O 2.85 → 2.89 (3.04 in the perfect crystal)", "O–O 2.86 → 2.88 (2.95 in the perfect crystal)", "O–O 2.86 → 2.88 (2.95 in the perfect crystal)", "O–O 2.88 → 2.88 (2.95 in the perfect crystal)", "O–O 2.88 → 2.88 (2.95 in the perfect crystal)", "O–O 2.89 → 2.89 (3.04 in the perfect crystal)"], "columns": "atom | place at x = 0, in Å from the defect's middle | move to x = 1, in Å | moments at x = 0 and 1, in μB | Bader charges likewise", "nearest_atoms": ["Ti1 | 0.02 0.00 -0.02 | -0.03 0.00 0.03 | 0.00 0.00 | 2.45 2.45", "O1 | -0.32 1.42 1.35 | 0.02 0.02 -0.01 | 0.01 0.00 | -1.32 -1.31", "O2 | -0.33 -1.43 1.35 | 0.02 -0.01 -0.01 | 0.01 0.00 | -1.32 -1.31", "O3 | 0.29 1.44 -1.32 | 0.00 0.00 0.00 | 0.00 0.00 | -1.31 -1.31", "O4 | 0.29 -1.45 -1.31 | 0.00 0.01 0.00 | 0.00 0.00 | -1.31 -1.31", "O5 | -1.79 0.00 -0.66 | 0.00 0.01 -0.01 | 0.00 0.00 | -1.30 -1.30", "O6 | 1.77 -0.01 0.69 | 0.00 0.00 0.00 | 0.00 0.00 | -1.29 -1.30", "O7 | -2.84 0.00 2.58 | 0.00 0.00 0.01 | 0.81 0.00 | -0.78 -1.31", "O8 | 2.82 0.01 -2.58 | -0.01 -0.01 0.01 | 0.00 0.00 | -1.31 -1.31", "Ga1 | -4.66 0.00 1.73 | 0.14 -0.01 0.03 | 0.01 0.00 | 2.05 2.04", "Ga2 | -2.90 1.56 3.90 | -0.02 -0.11 -0.06 | 0.01 0.00 | 2.04 2.04", "Ga3 | -2.89 -1.59 3.91 | -0.02 0.12 -0.07 | 0.01 0.00 | 2.04 2.04", "O9 | -4.77 -1.51 3.17 | -0.05 -0.08 0.00 | 0.04 0.00 | -1.33 -1.36", "O10 | -4.79 1.52 3.20 | -0.05 0.07 0.00 | 0.04 0.00 | -1.33 -1.36", "O11 | -3.21 -0.01 5.01 | -0.05 0.00 0.08 | 0.04 0.00 | -1.32 -1.35", "O12 | -6.56 -0.01 1.45 | 0.06 0.00 0.01 | 0.00 0.00 | -1.34 -1.34", "O13 | -3.25 3.06 5.04 | 0.02 -0.04 -0.03 | 0.00 0.00 | -1.34 -1.34", "O14 | -3.22 -3.09 5.04 | 0.02 0.05 -0.03 | 0.00 0.00 | -1.34 -1.34"]}, "curves_in_HSE06": {"columns": "x | Q in u½Å | the cell's energy in eV above its own minimum, of Ti_Ga–v_Ga(-1) | of Ti_Ga–v_Ga(-2). Brackets mark a point that the curve leaves out, as one charge's electrons are changing their state there or before it, and a dash one that wasn't obtained.", "points": ["-1.72 | -4.20 | 2.594 | 6.621", "-1.26 | -3.06 | 1.394 | 4.787", "-0.82 | -1.99 | 0.596 | 3.237", "-0.39 | -0.96 | 0.140 | 1.978", "0.00 | 0.00 | 0.000 | 1.055", "0.25 | 0.61 | 0.057 | 0.606", "0.50 | 1.22 | 0.226 | 0.275", "0.75 | 1.83 | 0.498 | 0.070", "1.00 | 2.44 | (0.775) | 0.000", "1.35 | 3.30 | (0.963) | 0.150", "1.70 | 4.15 | – | 0.614", "2.05 | 4.99 | – | 1.415", "2.40 | 5.85 | – | 2.619"]}, "host_crystal": {"primitive_cell_Å": ["0.0000 3.0398 0.0000", "-1.3888 0.0000 5.6410", "6.1283 -1.5199 0.0022"], "supercell_matrix": [[-2, -2, -1], [-4, 1, 0], [1, -1, -2]], "nearest_image_Å": 12.6, "means_over_directions_in_r²SCAN": {"optical_permittivity": 3.78, "static_permittivity": 11.0, "mean_longitudinal_optical_phonon_meV": 80}, "masses_of_one_band_and_valley_in_HSE06": {"electron": {"density_of_states": 0.27, "harmonic_mean": 0.27}, "hole": {"density_of_states": 3.7, "harmonic_mean": 3.6}}}, "notes_on_the_results": {"notes_with_values_in_HSE06_unless_they_name_another_method": ["This Ti_Ga–v_Ga(-1) lies 0.03 eV above the lowest that was found at that charge. The level between the two charges' lowest states is at 1.57 eV from the valence band's edge.", "In Ti_Ga–v_Ga(-1), Ti has left its site.", "Ti_Ga–v_Ga(-1) is never the lowest charge (a negative U), by at least 0.13 eV: 0 and -2 are equal at 1.70 eV from the valence band's edge.", "In Ti_Ga–v_Ga(-2), Ti has left its site.", "When the lowest Ti_Ga–v_Ga(-1) was given an electron, it relaxed to a state 0.55 eV above the lowest Ti_Ga–v_Ga(-2).", "In HSE06 the carrier changes its orbital on the defect between the minima. The curves keep to one orbital, so barriers beyond that change are less sure."]}, "run_times": ["HSE06 relaxation and search for lower electronic states in our DFT code, 4 runs (169 atoms): 23 to 39 s each on one H100.", "HSE06 in our DFT code: both charges' relaxations, the points of both curves, and the searches for lower electronic states (169 atoms): 233 s on one H100.", "HSE06 relaxation of the perfect supercell, and band edges in the primitive cell, in our DFT code (170 atoms): 19 s on one H200.", "HSE06 electron–phonon couplings with the band edges in our DFT code (169 atoms): 185 s on one H100.", "DD-r²SCAN in our DFT code: both charges' relaxations, the points of both curves, and the searches for lower electronic states (169 atoms): 301 s on one H100.", "DD-r²SCAN relaxation of the perfect supercell, and band edges in the primitive cell, in our DFT code (170 atoms): 17 s on one H200.", "HISS in our DFT code: both charges' relaxations, the points of both curves, and the searches for lower electronic states (169 atoms): 299 s on one H100.", "HISS relaxation of the perfect supercell, and band edges in the primitive cell, in our DFT code (170 atoms): 51 s on one H200.", "r²SCAN in our DFT code: both charges' relaxations, the points of both curves, and the searches for lower electronic states (169 atoms): 926 s on 32 vCPUs (Intel Xeon 6975P-C).", "r²SCAN relaxation of the perfect supercell, and band edges in the primitive cell, in our DFT code (170 atoms): 20 s on 32 vCPUs (AMD EPYC)."]}